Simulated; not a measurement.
{"formula": "LiCrAsO", "space_group": "Pmma", "property": "magnetic ground state among collinear orders", "method": {"name": "r²SCAN", "program": "dft", "known_error": "On metals of V to Ni other than oxides and halides in our tests, it told rightly whether a magnet has a net moment or is an antiferromagnet in 82 of 96, made strong magnets' net moments 14% too large on average, and gave moments to 13 of 22 that have no magnetic order. Its competing phases and elements may have used any of our builds. Put on one zero, their energies agreed within 0.13 meV per atom in nine of ten, but about one magnetic run in fifty ended in another state."}, "notes": ["The moments are spins alone, and a site's is that within a sphere whose radius is about 0.4 of its atom's shortest bond.", "The polarisation is averaged over about 0.1 eV.", "Moments that are too large can reverse the polarisation's sign, as they do in iron.", "In our tests r²SCAN made most magnetic metals' net moments too large, a few by over half. A weak moment can be several times too large, and even a large one may not be real."], "caution": "Some of these results are doubtful; see the notes after them.", "structure": {"cell": {"a": 5.524, "b": 3.239, "c": 6.329}, "sites": [["Li", "2e", 0.25, 0, 0.3531], ["Cr", "2b", 0, 0.5, 0], ["As", "2e", 0.25, 0, 0.7812], ["O", "2f", 0.25, 0.5, 0.2106]], "relaxed_in": "r²SCAN", "starting_structure": "a calculated one from the Open Quantum Materials Database"}, "values": {"magnetic_order": "ferromagnetic", "kind_of_order_is_decided_in_this_method": false, "net_moment_μB_per_formula_unit": 2.02, "magnetisation_T": 0.42, "site_moments_μB": {"Cr": 1.89, "As": -0.23, "O": 0.03}, "spin_polarisation_at_fermi_level_percent": 64, "list_of_orders": [{"order": "spins opposed in none of the Cr–Cr pairs at 2.76 Å, none at 3.24 Å and all at 6.33 Å", "energy_meV_per_magnetic_atom": -0.8}, {"order": "spins opposed in none of the Cr–Cr pairs at 2.76 Å, none at 3.24 Å and half at 6.33 Å", "energy_meV_per_magnetic_atom": -0.1}, {"order": "parallel spins", "energy_meV_per_magnetic_atom": 0}, {"order": "spins opposed in none of the Cr–Cr pairs at 2.76 Å, all at 3.24 Å and none at 6.33 Å", "energy_meV_per_magnetic_atom": 6.7}, {"order": "spins opposed in all of the Cr–Cr pairs at 2.76 Å, all at 3.24 Å and all at 6.33 Å", "energy_meV_per_magnetic_atom": 58}]}, "ground_state": {"method": "r²SCAN", "program": "dft", "energy_above_hull_meV_per_atom": 220}, "notes_on_the_results": {"notes": ["By their coarse meshes of k-points, the list's energies can be several meV off.", "The magnetic order is undecided, since the lowest states are too close to rank with confidence. One of them has opposed spins and no net moment, and the values are for another.", "No state is clearly lower than this one, of those found from 26 collinear starts. The list's distances and energies, per Cr, are from rougher runs with fewer k-points, on the structure relaxed from parallel spins. With the full k-points, and relaxed only where that promised a gain, the best other state lies 0.3 meV per Cr lower. That is so slight that parallel spins are shown by convention. The list leaves out further states, from +7.2 up.", "The ground state's bands, in r²SCAN, touch or overlap only slightly, and that functional can close a real gap."]}}